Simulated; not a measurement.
{"formula": "Ba3SbP", "space_group": "P2_1/c", "property": "effective masses", "method": {"name": "r²SCAN+rVV10 without spin–orbit coupling or phonons, as the bare bands' conductivity masses, averaged over each edge's carriers at 300 K", "program": "The DFT code and BoltzTraP2 26.3.1", "known_error": "In our tests against HSE06 with spin–orbit coupling, r²SCAN's mean masses were 8% off for the electrons of 12 semiconductors and 13% off for the holes of nine, which were mostly too light."}, "notes": ["A carrier's mass is the harmonic mean over directions.", "The distance to the next band is the least at one k-point, among the states within 0.1 eV of the edge.", "Spin–orbit coupling on its heavy atoms can change the masses markedly.", "Coordinates of k are in the reciprocal axes of the conventional cell.", "The remaining notes are on the crystal's structure and ground state.", "Without spin–orbit coupling, a narrow gap in r²SCAN+rVV10 of a compound of Sb, Te, Hg or Tl can be too wide as well as too narrow."], "structure": {"cell": {"a": 9.634, "b": 8.948, "c": 9.319, "beta": 100.26}, "sites": [["Ba", "4e", 0.0464, 0.0005, 0.2192], ["Ba", "4e", 0.2602, 0.6109, 0.0783], ["Ba", "4e", 0.3718, 0.2082, 0.9793], ["Sb", "4e", 0.4062, 0.5654, 0.7628], ["P", "4e", 0.0636, 0.216, 0.5159]], "relaxed_in": "r²SCAN+rVV10", "starting_structure": "a calculated one from the Alexandria database"}, "values": {"electron_mass_mₑ": 1.1, "electron_masses_by_direction_mₑ": {"at 4° from [101]": 0.75, "at 6° from [10−1]": 1.0, "along b": 1.9}, "electron_density_of_states_mass_mₑ": 1.8, "effective_density_of_conduction_states_at_300_K_per_cm3": 6e+19, "conduction_bottom_at": "near k = (0.07, 0, −0.51)", "distance_to_the_next_conduction_band_eV": 0.0, "hole_mass_mₑ": 1.9, "hole_masses_by_direction_mₑ": {"along c": 1.2, "along b": 1.5, "normal to the bc plane": 13}, "hole_density_of_states_mass_mₑ": 6.0, "effective_density_of_valence_states_at_300_K_per_cm3": 3.7e+20, "valence_top_at": "near k = (0.2, 0.25, 0.2)", "distance_to_the_next_valence_band_eV": 0.0}, "ground_state": {"method": "r²SCAN+rVV10", "program": "dft", "energy_above_hull_meV_per_atom": 29, "magnetic_order": "none"}, "notes_on_the_results": {"notes": ["The valence band comes within 0.02 eV of its top at the zone-boundary point k = (0.5, 0, 0) too."]}, "run_times": {"this_property": ["r²SCAN+rVV10 single point with band energies, 7 runs (20 atoms, 36 k-points): from 10 s (bands at 2 k-points) to 77 s (bands at 320 k-points) on 16 vCPUs (AMD EPYC), summing to 5.0 min.", "BoltzTraP2, band interpolation and Boltzmann transport (20 atoms, 10 bands, 700 irreducible k-points): 14 s on 4 vCPUs (AMD EPYC).", "Together these used 81 vCPU-minutes."]}}